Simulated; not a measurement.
{"series": "exchange with a surface group, as the crystal changes (reaction: GaCl₃(g) + NH₂* → NH(GaCl₂)* + HCl(g); face: (0001); cover of the other sites: H; other atom's group: H)", "what_changes": "the crystal", "about": "These values are gathered from the members' own records, and the series may have further members that aren't given here. A pair of members is compared in the methods that have both. The methods disagree on it if two put it in opposite orders, each by more than any stated margin, and it's otherwise too close to tell if one is within that margin. Signs are counted likewise. A percentage is null where the mean size is within the margin. Agreement between methods doesn't show that they're right.", "quantities": [{"quantity": "the largest rise on the whole way from the reactants to the products, any desorption included, in eV", "methods_and_checks": ["Plane-wave PAW DFT on slabs in the DFT code, with no zero-point terms. A learned potential proposed the structures, r²SCAN+rVV10 converged them, and any other method is a single point on those. This sort of step hasn't been checked against measurements. Where 17 of our saddles' energies from the gas were set against experiments, mostly for small molecules on silicon and metals, r²SCAN+rVV10 was off by 0.38 eV on average (70% of their mean size), and too low in 16. On the same structures the error was 0.30 eV (55%) in rev-vdW-DF2, 0.28 eV (51%) in RPBE. RPBE has no dispersion term, so can put a state that dispersion binds, as it does a large adsorbed molecule, far too high. The methods' agreement is therefore also counted without it."], "members": [{"member": "AlN, at a surface Al atom, with one top atom in four uncovered", "note": "No saddle was found. Its own record lists a doubt. Its path starts with one bond already parted, for which no saddle was located.", "r²SCAN+rVV10": 3.19, "HSE06-D3(BJ)": 3.25, "rev-vdW-DF2": 2.94, "RPBE": 2.35, "ωB97M-V": 3.2}, {"member": "GaN, at a surface Ga atom, with one top atom in four uncovered", "note": "Its own record lists a doubt.", "r²SCAN+rVV10": 2.08, "HSE06-D3(BJ)": 2.1, "rev-vdW-DF2": 1.95, "RPBE": 1.71, "ωB97M-V": 2.13}, {"member": "InN, at a surface In atom, with one top atom in four uncovered", "note": "Other bonds changed too, so its value isn't this step's."}], "agreement": {"margin": 0.03, "all methods but RPBE": {"on_each_member's_sign": {"agree": 2, "disagree": 0}, "on_each_pair's_order": {"agree": 1, "disagree": 0}}, "all methods": {"on_each_member's_sign": {"agree": 2, "disagree": 0}, "on_each_pair's_order": {"agree": 1, "disagree": 0}}, "HSE06-D3(BJ) against r²SCAN+rVV10": {"on_each_member's_sign": {"agree": 2, "disagree": 0}, "on_each_pair's_order": {"agree": 1, "disagree": 0}, "mean_difference": 0.04, "mean_absolute_difference_as_percent_of_the_mean_size": 1.5, "mean_absolute_difference_in_changes_between_members_as_percent_of_their_mean_size": 3.6}, "rev-vdW-DF2 against r²SCAN+rVV10": {"on_each_member's_sign": {"agree": 2, "disagree": 0}, "on_each_pair's_order": {"agree": 1, "disagree": 0}, "mean_difference": -0.19, "mean_absolute_difference_as_percent_of_the_mean_size": 7.2, "mean_absolute_difference_in_changes_between_members_as_percent_of_their_mean_size": 10.8}, "ωB97M-V against r²SCAN+rVV10": {"on_each_member's_sign": {"agree": 2, "disagree": 0}, "on_each_pair's_order": {"agree": 1, "disagree": 0}, "mean_difference": 0.03, "mean_absolute_difference_as_percent_of_the_mean_size": 1.1, "mean_absolute_difference_in_changes_between_members_as_percent_of_their_mean_size": 3.6}, "RPBE against r²SCAN+rVV10": {"on_each_member's_sign": {"agree": 2, "disagree": 0}, "on_each_pair's_order": {"agree": 1, "disagree": 0}, "mean_difference": -0.605, "mean_absolute_difference_as_percent_of_the_mean_size": 23.0, "mean_absolute_difference_in_changes_between_members_as_percent_of_their_mean_size": 42.3}}}, {"quantity": "the saddle's energy from the gas, in eV", "methods_and_checks": ["Plane-wave PAW DFT on slabs in the DFT code, with no zero-point terms. A learned potential proposed the structures, r²SCAN+rVV10 converged them, and any other method is a single point on those. This sort of step hasn't been checked against measurements. Where 17 of our saddles' energies from the gas were set against experiments, mostly for small molecules on silicon and metals, r²SCAN+rVV10 was off by 0.38 eV on average (70% of their mean size), and too low in 16. On the same structures the error was 0.30 eV (55%) in rev-vdW-DF2, 0.28 eV (51%) in RPBE. RPBE has no dispersion term, so can put a state that dispersion binds, as it does a large adsorbed molecule, far too high. The methods' agreement is therefore also counted without it."], "members": [{"member": "AlN, at a surface Al atom, with one top atom in four uncovered", "note": "The path rises with no saddle."}, {"member": "GaN, at a surface Ga atom, with one top atom in four uncovered", "note": "Its own record lists a doubt.", "r²SCAN+rVV10": -0.75, "HSE06-D3(BJ)": -0.88, "rev-vdW-DF2": -0.51, "RPBE": 0.44, "ωB97M-V": -0.56}, {"member": "InN, at a surface In atom, with one top atom in four uncovered", "note": "Its own record lists a doubt. Its barrier is out of a deeper well, in which a ligand has passed to the surface. Its saddle is very loose, or another motion's.", "r²SCAN+rVV10": -0.43, "HSE06-D3(BJ)": -0.61, "rev-vdW-DF2": -0.25, "RPBE": 0.46}], "agreement": {"margin": 0.03, "all methods but RPBE": {"on_each_member's_sign": {"agree": 2, "disagree": 0}, "on_each_pair's_order": {"agree": 1, "disagree": 0}}, "all methods": {"on_each_member's_sign": {"agree": 0, "disagree": 2}, "on_each_pair's_order": {"agree": 0, "disagree": 0, "too_close_to_tell": 1}}, "HSE06-D3(BJ) against r²SCAN+rVV10": {"on_each_member's_sign": {"agree": 2, "disagree": 0}, "on_each_pair's_order": {"agree": 1, "disagree": 0}, "mean_difference": -0.155, "mean_absolute_difference_as_percent_of_the_mean_size": 26.3, "mean_absolute_difference_in_changes_between_members_as_percent_of_their_mean_size": 15.6}, "rev-vdW-DF2 against r²SCAN+rVV10": {"on_each_member's_sign": {"agree": 2, "disagree": 0}, "on_each_pair's_order": {"agree": 1, "disagree": 0}, "mean_difference": 0.21, "mean_absolute_difference_as_percent_of_the_mean_size": 35.6, "mean_absolute_difference_in_changes_between_members_as_percent_of_their_mean_size": 18.8}, "RPBE against r²SCAN+rVV10": {"on_each_member's_sign": {"agree": 0, "disagree": 2}, "on_each_pair's_order": {"agree": 0, "disagree": 0, "too_close_to_tell": 1}, "mean_difference": 1.04, "mean_absolute_difference_as_percent_of_the_mean_size": 176.3, "mean_absolute_difference_in_changes_between_members_as_percent_of_their_mean_size": 93.7}}}, {"quantity": "the reaction energy, in eV", "methods_and_checks": ["Plane-wave PAW DFT on slabs in the DFT code, with no zero-point terms. A learned potential proposed the structures, r²SCAN+rVV10 converged them, and any other method is a single point on those. This sort of step hasn't been checked against measurements. Where 17 of our saddles' energies from the gas were set against experiments, mostly for small molecules on silicon and metals, r²SCAN+rVV10 was off by 0.38 eV on average (70% of their mean size), and too low in 16. On the same structures the error was 0.30 eV (55%) in rev-vdW-DF2, 0.28 eV (51%) in RPBE. RPBE has no dispersion term, so can put a state that dispersion binds, as it does a large adsorbed molecule, far too high. The methods' agreement is therefore also counted without it."], "members": [{"member": "AlN, at a surface Al atom, with one top atom in four uncovered", "note": "Its own record lists a doubt.", "r²SCAN+rVV10": -0.65, "HSE06-D3(BJ)": -0.79, "rev-vdW-DF2": -0.5, "RPBE": 0.12, "ωB97M-V": -0.67}, {"member": "GaN, at a surface Ga atom, with one top atom in four uncovered", "note": "Its own record lists a doubt.", "r²SCAN+rVV10": -0.47, "HSE06-D3(BJ)": -0.6, "rev-vdW-DF2": -0.28, "RPBE": 0.34, "ωB97M-V": -0.46}, {"member": "InN, at a surface In atom, with one top atom in four uncovered", "note": "Its own record lists a doubt. Its barrier is out of a deeper well, in which a ligand has passed to the surface.", "r²SCAN+rVV10": -0.23, "HSE06-D3(BJ)": -0.38, "rev-vdW-DF2": -0.08, "RPBE": 0.41}], "agreement": {"margin": 0.03, "all methods but RPBE": {"on_each_member's_sign": {"agree": 3, "disagree": 0}, "on_each_pair's_order": {"agree": 3, "disagree": 0}}, "all methods": {"on_each_member's_sign": {"agree": 0, "disagree": 3}, "on_each_pair's_order": {"agree": 3, "disagree": 0}}, "HSE06-D3(BJ) against r²SCAN+rVV10": {"on_each_member's_sign": {"agree": 3, "disagree": 0}, "on_each_pair's_order": {"agree": 3, "disagree": 0}, "mean_difference": -0.14, "mean_absolute_difference_as_percent_of_the_mean_size": 31.1, "mean_absolute_difference_in_changes_between_members_as_percent_of_their_mean_size": 4.8}, "rev-vdW-DF2 against r²SCAN+rVV10": {"on_each_member's_sign": {"agree": 3, "disagree": 0}, "on_each_pair's_order": {"agree": 3, "disagree": 0}, "mean_difference": 0.163, "mean_absolute_difference_as_percent_of_the_mean_size": 36.3, "mean_absolute_difference_in_changes_between_members_as_percent_of_their_mean_size": 9.5}, "ωB97M-V against r²SCAN+rVV10": {"on_each_member's_sign": {"agree": 2, "disagree": 0}, "on_each_pair's_order": {"agree": 1, "disagree": 0}, "mean_difference": -0.005, "mean_absolute_difference_as_percent_of_the_mean_size": 2.7, "mean_absolute_difference_in_changes_between_members_as_percent_of_their_mean_size": 16.7}, "RPBE against r²SCAN+rVV10": {"on_each_member's_sign": {"agree": 0, "disagree": 3}, "on_each_pair's_order": {"agree": 3, "disagree": 0}, "mean_difference": 0.74, "mean_absolute_difference_as_percent_of_the_mean_size": 164.4, "mean_absolute_difference_in_changes_between_members_as_percent_of_their_mean_size": 40.5}}}, {"quantity": "the adsorption energy, in eV", "methods_and_checks": ["Plane-wave PAW DFT on slabs in the DFT code, with no zero-point terms. A learned potential proposed the structures, r²SCAN+rVV10 converged them, and any other method is a single point on those. This sort of step hasn't been checked against measurements. Where 17 of our saddles' energies from the gas were set against experiments, mostly for small molecules on silicon and metals, r²SCAN+rVV10 was off by 0.38 eV on average (70% of their mean size), and too low in 16. On the same structures the error was 0.30 eV (55%) in rev-vdW-DF2, 0.28 eV (51%) in RPBE. RPBE has no dispersion term, so can put a state that dispersion binds, as it does a large adsorbed molecule, far too high. The methods' agreement is therefore also counted without it."], "members": [{"member": "GaN, at a surface Ga atom, with one top atom in four uncovered", "note": "Its own record lists a doubt. In its adsorbed state a bond of the surface's own has already changed.", "r²SCAN+rVV10": -2.49, "HSE06-D3(BJ)": -2.65, "rev-vdW-DF2": -2.16, "RPBE": -1.27, "ωB97M-V": -2.54}, {"member": "InN, at a surface In atom, with one top atom in four uncovered", "note": "Its own record lists a doubt. In its adsorbed state a bond of the surface's own has already changed. Its barrier is out of a deeper well, in which a ligand has passed to the surface.", "r²SCAN+rVV10": -2.31, "HSE06-D3(BJ)": -2.51, "rev-vdW-DF2": -2.03, "RPBE": -1.27}], "agreement": {"margin": 0.03, "all methods but RPBE": {"on_each_member's_sign": {"agree": 2, "disagree": 0}, "on_each_pair's_order": {"agree": 1, "disagree": 0}}, "all methods": {"on_each_member's_sign": {"agree": 2, "disagree": 0}, "on_each_pair's_order": {"agree": 0, "disagree": 0, "too_close_to_tell": 1}}, "HSE06-D3(BJ) against r²SCAN+rVV10": {"on_each_member's_sign": {"agree": 2, "disagree": 0}, "on_each_pair's_order": {"agree": 1, "disagree": 0}, "mean_difference": -0.18, "mean_absolute_difference_as_percent_of_the_mean_size": 7.5, "mean_absolute_difference_in_changes_between_members_as_percent_of_their_mean_size": 22.2}, "rev-vdW-DF2 against r²SCAN+rVV10": {"on_each_member's_sign": {"agree": 2, "disagree": 0}, "on_each_pair's_order": {"agree": 1, "disagree": 0}, "mean_difference": 0.305, "mean_absolute_difference_as_percent_of_the_mean_size": 12.7, "mean_absolute_difference_in_changes_between_members_as_percent_of_their_mean_size": 27.8}, "RPBE against r²SCAN+rVV10": {"on_each_member's_sign": {"agree": 2, "disagree": 0}, "on_each_pair's_order": {"agree": 0, "disagree": 0, "too_close_to_tell": 1}, "mean_difference": 1.13, "mean_absolute_difference_as_percent_of_the_mean_size": 47.1, "mean_absolute_difference_in_changes_between_members_as_percent_of_their_mean_size": 100.0}}}]}